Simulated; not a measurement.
{"formula": "La3NiGaS7", "space_group": "P6_3", "property": "dielectric response", "method": {"name": "r²SCAN finite displacements for the vibrations and the Born charges, by forces and Berry phases, and HSE06 perturbation theory for the electronic permittivity, at 0 K, in its magnetic order", "program": "dft", "known_error": "In our tests of this method on magnetic insulators in which HSE06 gave a value, most of them with a U, the electronic permittivity was typically 5% from the measured one (12 crystals, whose mean errors reached 10%), and the static one typically 7% (15, many measured at room temperature, whose mean errors reached 21%)."}, "notes": ["Perturbation theory here doesn't take r²SCAN with spin, so the electronic permittivity is HSE06's, on the same structure.", "The indices and the reflectance, at normal incidence, hold well below the gap and above the vibrations, and the polarisability is by Clausius and Mossotti's relation. A single permittivity is a mean over directions, and the single index and the reflectance follow from the mean electronic permittivity. The principal indices are listed lowest first, and the birefringence is their spread.", "Tensors have x along a and y in the plane of a and b, and a Born tensor is that of the atom at its site's listed position, with a row for each direction of the field. An element's sites are numbered in the structure's order.", "The listed frequencies are harmonic, at Γ and transverse, with each degenerate set given once. Stability away from Γ wasn't calculated.", "The static permittivity is for a cell that keeps its shape, so it leaves out any part from a piezoelectric strain.", "The remaining notes are on the crystal's structure and ground state.", "r²SCAN can choose the wrong magnetic order, or give one to a crystal that really has none."], "caution": "The crystal's structure or ground state is in some doubt; see the notes after the results.", "values": {"static_permittivity": 16.3, "electronic_permittivity": 6.29, "ionic_permittivity": 10.0, "refractive_index": 2.51, "principal_refractive_indices": [2.498, 2.498, 2.529], "birefringence": 0.032, "reflectance_below_the_gap": 0.185, "electronic_polarisability_Å3_per_formula_unit": 41.6, "static_permittivity_tensor": [[15.4, 0, 0], [0, 15.4, 0], [0, 0, 18.2]], "electronic_permittivity_tensor": [[6.24, 0, 0], [0, 6.24, 0], [0, 0, 6.4]], "born_charges_e": [{"site": "La", "mean": 4.3, "tensor": [[3.6, -0.24, 0.3], [-0.12, 5.48, 0.59], [0.26, 0.01, 3.82]]}, {"site": "Ni", "mean": 1.48, "tensor": [[1.05, -0.02, 0], [0.02, 1.05, 0], [0, 0, 2.35]]}, {"site": "Ga", "mean": 2.62, "tensor": [[2.42, 0.09, 0], [-0.09, 2.42, 0], [0, 0, 3.02]]}, {"site": "S1", "mean": -2.49, "tensor": [[-2.33, 0.01, 0], [-0.01, -2.33, 0], [0, 0, -2.81]]}, {"site": "S2", "mean": -2.39, "tensor": [[-2.55, -0.03, 0.1], [-0.16, -1.98, -0.37], [-0.02, -0.25, -2.65]]}, {"site": "S3", "mean": -2.45, "tensor": [[-2.76, 0.28, 0.26], [0.35, -2.55, -0.17], [0.34, -0.13, -2.03]]}], "infrared_active_frequencies_cm-1": [49, 72, 78, 99, 109, 128, 138, 159, 169, 171, 188, 196, 205, 220, 227, 233, 256, 265, 292, 334, 342, 375], "permittivity_that_each_adds": [0.24, 0.14, 0.53, 0.24, 0.19, 1.66, 0.63, 1.63, 0.19, 0.19, 0.09, 1.54, 0.7, 0.12, 0.29, 0.14, 1.03, 0.09, 0.08, 0.21, 0.0, 0.11], "other_optical_frequencies_cm-1": [73, 80, 82, 86, 102, 120, 135, 135, 151, 169, 173, 177, 190, 214, 222, 225, 246, 247, 257, 271, 288, 343, 346, 376], "highest_polar_longitudinal_frequency_cm-1": 391}, "structure": {"cell": {"a": 10.135, "c": 6.134}, "sites": [["La", "6c", 0.146, 0.3736, 0], ["Ni", "2a", 0, 0, 0.3056], ["Ga", "2b", "1/3", "2/3", 0.4215], ["S", "2b", "1/3", "2/3", 0.7862], ["S", "6c", 0.0889, 0.2229, 0.5646], ["S", "6c", 0.0966, 0.5763, 0.2766]], "relaxed_in": "r²SCAN", "starting_structure": "a guess, made by putting other elements into a known structure and scaling its cell"}, "ground_state": {"method": "r²SCAN", "program": "dft", "energy_above_hull_meV_per_atom": 0, "magnetic_order": "antiferromagnetic"}, "notes_on_the_results": {"notes": ["Of the 10.0 that the ions add to the mean permittivity, 1.66 comes from the vibration at 128 cm⁻¹ (kinetic energy 52% La, 28% S and 11% Ga), 1.63 from that at 159 cm⁻¹ (46% S, 28% Ni and 26% La) and 1.54 from that at 196 cm⁻¹ (73% S and 18% Ni). The lowest vibration that adds 0.1 or more is at 49 cm⁻¹ (82% La and 15% S), and adds 0.24. The polar vibrations' mean frequency, weighted by what each adds and taken over inverse squares, is 135 cm⁻¹.", "The lowest optical vibration's kinetic energy is 82% La and 15% S, and the highest one's 76% S and 23% Ga.", "For comparison, the crystal was relaxed again and calculated wholly in PBEsol, with a U of 6.2 eV on Ni. Its volume there is 4.3% smaller. Its gap on the k-mesh is then 1.54 eV. That gives a mean electronic permittivity of 7.84 and a static one of 18.7, with the lowest vibration at 51 cm⁻¹. That relaxation, and any run in PBEsol with phonons or Berry phases, count in this record's times, but not in its values.", "The remaining notes are on the crystal's structure and ground state.", "Without a U, the gap in r²SCAN of a compound with moments on an open d shell can be several times too narrow."]}, "run_times": {"this_property": ["r²SCAN finite-difference Γ-point phonons with their ground state (24 atoms, 45 k-points, spin-polarised): 30 min on 16 vCPUs (Intel Xeon).", "r²SCAN single point with Berry-phase polarisation, 25 runs (24 atoms, 45 k-points, spin-polarised): 16 s to 2.7 min each on 16 vCPUs, summing to 33 min.", "HSE06 single point (24 atoms, 12 k-points, spin-polarised): 93 s on 16 vCPUs (Intel Xeon).", "HSE06 DFPT permittivity and Born charges with their ground state (24 atoms, 12 k-points, further k-points of its own for the field's response, spin-polarised): 21 min on 32 vCPUs (Intel Xeon).", "PBEsol+U single point (24 atoms, 36 k-points, spin-polarised): 45 s on 4 vCPUs (AMD EPYC).", "PBEsol+U single point (24 atoms, 112 k-points, spin-polarised): 26 s on 16 vCPUs (AMD EPYC).", "PBEsol+U relaxation (24 atoms, 36 k-points, spin-polarised, 6 steps): 30 s on 16 vCPUs (AMD EPYC).", "PBEsol+U single point with band energies, 2 runs (24 atoms, 112 k-points, spin-polarised): 46 s (bands at 35 k-points) and 50 s (bands at 33 k-points) on 16 vCPUs (AMD EPYC).", "PBEsol+U DFPT Γ-point phonons, permittivity and Born charges with their ground state (24 atoms, 45 k-points, further k-points of its own for the field's response, spin-polarised): 3.7 min on 16 vCPUs (AMD EPYC).", "Together these used 30 vCPU-hours."]}}